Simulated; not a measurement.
{"formula": "RbPaTiO5", "space_group": "C2/c", "property": "relaxed structure and formation energy", "method": {"name": "r²SCAN", "program": "dft", "known_error": "On compounds of Pa to Cm in our tests, with or without rVV10, it missed over 50 measured formation enthalpies by 0.07 to 0.08 eV per atom and 147 volumes by 2.2% on average. Its competing phases and elements may have used any of our builds. Put on one zero, their energies agreed within 0.13 meV per atom in nine of ten, but about one magnetic run in fifty ended in another state."}, "notes": ["A learned potential took the relaxation's first steps, and DFT finished it. No distortion of lower symmetry was looked for, except any that an order of spins or orbitals brings, so the crystal may be unstable against one.", "The values with spin–orbit coupling rest on a further run, with no atom moved. All the others leave it out. With Pa to Cm we haven't tested the coupling's effect on the formation energy against measurement, and it can differ much between functionals and between programs.", "The hull is built from a list of measured and predicted phases of these elements, in the same method. Most of those were relaxed by a learned potential and then loosely by DFT, which in a few left the potential's cell as it was.", "In our tests the cohesive energies of 22 transition metals missed by 0.4 eV per atom on average, and a compound carries its elements' errors in proportion.", "In our tests the cohesive energies of Th to Cm missed by up to 1 eV per atom.", "A label such as O1 counts that element's sites, in the structure's order.", "Our list of phases has no other structure of this formula, so none was compared.", "Few compounds of Pa have been made, so a missing competing phase is likelier than usual.", "Protactinium has no stable isotope, so this crystal is radioactive.", "Where empty 5f levels set the gap, that in r²SCAN can be far narrower than a hybrid functional's, and we haven't tested it against measurement.", "With spin–orbit coupling a gap in r²SCAN is usually too narrow, so it needn't be nearer the real one than the gap without."], "values": {"formation_energy_eV_per_atom": -3.318, "energy_above_hull_meV_per_atom": 35, "cohesive_energy_eV_per_atom": 6.57, "band_gap_eV": 3.66, "gap_is_direct": true, "least_direct_gap_eV": 3.66, "density_g_per_cm3": 5.31, "volume_Å3_per_atom": 17.37, "magnetic_order": "none", "formation_energy_with_spin_orbit_eV_per_atom": -3.333, "band_gap_with_spin_orbit_eV": 3.34, "least_direct_gap_with_spin_orbit_eV": 3.34, "dimensions_of_bonding": 3, "is_polar": false, "nearest_neighbours_Å": {"Ti–O": 1.82, "Pa–O": 2.12, "Rb–O": 2.73}, "neighbours": {"Rb": "7 O at 2.73 to 3.03 Å", "Pa": "6 O (2 at 2.12, 2 at 2.21 and 2 at 2.23 Å) [PaO₆ octahedron, angles 84 to 96°]", "Ti": "4 O (2 at 1.82 and 2 at 1.84 Å) [TiO₄ tetrahedron, angles 105 to 112°]", "O1": "2 Pa at 2.12 Å (146° apart) and 1 Rb at 2.73 Å", "O2": "1 Ti at 1.84 Å, 1 Pa at 2.21 Å and 2 Rb at 2.89 and 3.03 Å", "O3": "1 Ti at 1.82 Å, 1 Pa at 2.23 Å and 1 Rb at 2.85 Å"}, "shortest_distances_of_other_pairs_Å": {"Rb–Ti": 3.57, "Pa–Ti": 3.71, "Rb–Pa": 3.83}, "lowest_mixture_of_other_formulas": [{"formula": "Rb2Ti6O13", "space_group": "C2/m", "share_of_atoms": 0.438, "formation_energy_eV_per_atom": -3.185, "structure_is_from": "the Materials Project"}, {"formula": "RbPaO3", "space_group": "Pm-3m", "share_of_atoms": 0.417, "formation_energy_eV_per_atom": -3.357, "structure_is_from": "the Materials Project"}, {"formula": "Pa2O5", "space_group": "R-3m", "share_of_atoms": 0.146, "formation_energy_eV_per_atom": -3.848, "structure_is_from": "our own calculations"}], "energy_above_that_mixture_meV_per_atom": 35}, "structure": {"cell": {"a": 7.575, "b": 10.021, "c": 8.102, "beta": 115.34}, "sites": [["Rb", "4e", 0, 0.3333, 0.25], ["Pa", "4a", 0, 0, 0], ["Ti", "4e", 0, 0.6895, 0.25], ["O", "4e", 0, 0.0612, 0.25], ["O", "8f", 0.0828, 0.2027, 0.6134], ["O", "8f", 0.1965, 0.4213, 0.8935]], "relaxed_in": "r²SCAN", "before_relaxation": {"source": "a calculated one from the Alexandria database", "space_group": "C2/c", "cell": {"a": 7.669, "b": 10.075, "c": 8.188, "beta": 115.55}, "sites": [["Rb", "4e", 0, 0.3323, 0.25], ["Pa", "4a", 0, 0, 0], ["Ti", "4e", 0, 0.6889, 0.25], ["O", "4e", 0, 0.0589, 0.25], ["O", "8f", 0.0794, 0.2029, 0.6112], ["O", "8f", 0.1977, 0.4225, 0.8903]]}}, "notes_on_the_results": {"notes": ["Through its 6 O, Pa shares corners with 2 Pa (Pa–O–Pa 146°) and 4 Ti. Through its 4 O, Ti shares corners with 4 Pa. That count leaves out Rb.", "The formation energy is relative to bcc Rb, tetragonal Pa, ω-Ti (lower in r²SCAN than its usual form) and O₂ molecules.", "No moments survive from a start with parallel spins.", "The band gap is direct, at the zone-boundary point k = (0, 1, 0). Here k is in the reciprocal axes of the conventional cell."]}, "run_times": {"relaxation_and_ground_state": ["The learned potential PET-MAD, first guess at the structure, which DFT may not use (16 atoms): 12 s on 4 vCPUs (AMD EPYC).", "r²SCAN single point, 2 runs (16 atoms): 13 s (24 k-points) and 43 s (36 k-points, spin-polarised) on 4 vCPUs (Intel Xeon).", "r²SCAN single point (16 atoms, 150 k-points): 11 s on 16 vCPUs (Intel Xeon).", "r²SCAN relaxation (16 atoms, 36 k-points, 6 steps): 13 s on 16 vCPUs (Intel Xeon).", "r²SCAN single point with band energies (16 atoms, 36 k-points, bands at 78 k-points): 17 s on 16 vCPUs (Intel Xeon).", "r²SCAN single point with band energies (16 atoms, 36 k-points, bands at 33 k-points): 24 s on 4 vCPUs (Intel Xeon).", "r²SCAN+SOC single point with band energies, 2 runs (16 atoms, 24 k-points): 6 s (bands at 10 k-points) and 17 s (with a search for the band edges over many further k-points) on 16 vCPUs (AMD EPYC).", "Together these used 23 vCPU-minutes."]}}